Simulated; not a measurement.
{"formula": "Cs3AcO3", "space_group": "Imma", "property": "effective masses", "method": {"name": "r²SCAN+rVV10 without spin–orbit coupling or phonons, as the bare bands' conductivity masses, averaged over each edge's carriers at 300 K", "program": "The DFT code and BoltzTraP2 26.3.1", "known_error": "In our tests against HSE06 with spin–orbit coupling, r²SCAN's mean masses were 8% off for the electrons of 12 semiconductors and 13% off for the holes of nine, which were mostly too light."}, "notes": ["A carrier's mass is the harmonic mean over directions.", "The distance to the next band is the least at one k-point, among the states within 0.1 eV of the edge.", "Spin–orbit coupling on its heavy atoms can change the masses markedly.", "The remaining notes are on the crystal's structure and ground state.", "The gap in r²SCAN+rVV10 is typically 20 to 30% too narrow, by our tests.", "With spin–orbit coupling a gap in r²SCAN+rVV10 is usually too narrow, so it needn't be nearer the real one than the gap without."], "structure": {"cell": {"a": 7.656, "b": 8.142, "c": 12.172}, "sites": [["Cs", "4e", 0, 0.25, 0.225], ["Cs", "8f", 0.2573, 0, 0], ["Ac", "4e", 0, 0.25, 0.7781], ["O", "4e", 0, 0.25, 0.9725], ["O", "8g", 0.25, 0.554, 0.25]], "relaxed_in": "r²SCAN+rVV10", "starting_structure": "a calculated one from the Alexandria database"}, "values": {"electron_mass_mₑ": 0.44, "electron_masses_by_direction_mₑ": {"along c": 0.41, "along b": 0.42, "along a": 0.5}, "electron_density_of_states_mass_mₑ": 0.43, "effective_density_of_conduction_states_at_300_K_per_cm3": 7.1e+18, "conduction_bottom_at": "Γ", "distance_to_the_next_conduction_band_eV": 0.65, "hole_mass_mₑ": 1.6, "hole_masses_by_direction_mₑ": {"along a": 0.97, "along b": 1.3, "along c": 10}, "hole_density_of_states_mass_mₑ": 2.1, "effective_density_of_valence_states_at_300_K_per_cm3": 7.6e+19, "valence_top_at": "Γ", "distance_to_the_next_valence_band_eV": 0.08}, "ground_state": {"method": "r²SCAN+rVV10", "program": "dft", "energy_above_hull_meV_per_atom": 46, "magnetic_order": "none"}, "run_times": {"this_property": ["r²SCAN+rVV10 single point with band energies, 6 runs (14 atoms, 3×3×3 k-mesh): from 18 s (bands at 27 k-points) to 40 s (bands at 262 k-points) on 16 vCPUs (Intel Xeon), summing to 3.0 min.", "BoltzTraP2, band interpolation and Boltzmann transport (14 atoms, 6 bands, 484 irreducible k-points): 9 s on 4 vCPUs (AMD EPYC).", "Together these used 49 vCPU-minutes."]}}